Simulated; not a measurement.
{"formula": "Ag2SnTeS2", "space_group": "Imm2", "property": "piezoelectric response", "method": {"name": "r²SCAN+rVV10, from the Berry phases and stresses of strained cells, the Born charges and the vibrations at Γ, at 0 K, with the response to a field in r²SCAN", "program": "dft", "known_error": "In our tests of r²SCAN on three crystals like wurtzite, d₃₃ was 2 to 20% from the measured one, and a soft crystal's coefficients, or those whose electrons' and atoms' parts largely cancel, can be much further off."}, "notes": ["The coefficients are the independent ones of one domain, in Voigt's notation, with x along a and y in the plane of a and b. e is for a held strain, and d for a free crystal.", "The values leave out spin–orbit coupling.", "The remaining notes are on the crystal's structure and ground state.", "r²SCAN+rVV10 puts Cu's and Ag's filled d levels too high, so such a compound's gap is typically 0.6 to 1.1 eV too narrow, and can close."], "structure": {"cell": {"a": 4.295, "b": 12.346, "c": 6.053}, "sites": [["Ag", "4d", 0, 0.3155, 0], ["Sn", "2a", 0, 0, 0.0825], ["Te", "2b", 0, 0.5, 0.284], ["S", "4d", 0, 0.1661, 0.286]], "relaxed_in": "r²SCAN+rVV10", "starting_structure": "a calculated one, made by putting other elements into a structure from the Materials Project or the Crystallography Open Database and relaxing it with the learned potential PET-OMat"}, "values": {"largest_longitudinal_e_C_per_m2": 0.39, "largest_longitudinal_d_pC_per_N": 9.6, "largest_shear_d_pC_per_N": 15.6, "size_of_hydrostatic_d_pC_per_N": 2.8, "largest_longitudinal_g_mV_m_per_N": 90.2, "largest_thickness_coupling_k2_percent": 2.0, "largest_shear_thickness_coupling_k2_percent": 4.0, "largest_clamped_film_e31f_C_per_m2": 0.35, "largest_harvesting_figure_GPa": 1.2, "e_C_per_m2": {"e15": -0.15, "e24": 0.28, "e31": -0.21, "e32": 0.37, "e33": 0.16}, "d_pC_per_N": {"d15": -11.6, "d24": 15.3, "d31": -8.9, "d32": 6.8, "d33": 4.9}, "elastic_constants_GPa": {"C11": 79.9, "C12": 37.5, "C13": 48.7, "C22": 71.3, "C23": 43.6, "C33": 59.5, "C44": 18.0, "C55": 12.7, "C66": 4.7}}, "ground_state": {"method": "r²SCAN+rVV10", "program": "dft", "energy_above_hull_meV_per_atom": 67, "magnetic_order": "none"}, "notes_on_the_results": {"notes": ["The longitudinal e is largest in size along (x, y, z) = (0.00, 0.77, 0.63), at +0.39 C/m². Of that, −0.58 comes from the electrons with the atoms held, and +0.97 from the atoms' shifts.", "A plate's most nearly longitudinal thickness vibration has a coupling k² of up to 2.0%, with the plate's normal along (x, y, z) = (0.00, 0.76, 0.65). Along it, the static permittivity with the cell held is 11.5, and the stiffness against stretching is 73 GPa. A shear thickness vibration's k² is up to 4.0%, with the normal along b. Its motion is along (x, y, z) = (0.00, 0.00, 1.00), with an e of 0.28 C/m² in size and a stiffness at zero field of 18.0 GPa. The static permittivity along that normal is 11.6.", "In a film that its substrate holds in the plane, the transverse coefficient e₃₁,f, which is the charge on its faces for a stretch in the plane, is up to 0.35 C/m² in size, with the film's normal along (x, y, z) = (0.00, 0.79, 0.61). With that normal, e₃₁,f is −0.35 C/m² for a stretch along (x, y, z) = (1.00, 0.00, 0.00), against −0.26 for one across that. Of the −0.35, +0.61 comes from the electrons with the atoms held, and −0.96 from the atoms' shifts. The harvesting figure e₃₁,f²/ε is up to 1.2 GPa, with the normal along (x, y, z) = (0.00, 0.79, 0.61), where the film's relative permittivity is 11.8.", "In size, the largest longitudinal d is 9.6 pC/N, along (x, y, z) = (0.00, 0.75, 0.66). The largest voltage coefficient g of a plate with electrodes on its faces, which is d over the free crystal's permittivity, both along its normal, is 90.2 mV m/N, along (x, y, z) = (0.00, 0.76, 0.65). The largest shear coefficient of any cut is 15.6 pC/N in size, with the field along c, and the shear in the plane normal to the field. The hydrostatic coefficient, which is the polarisation that an equal pressure on all sides gives, is 2.8 pC/N in size. For a field along the polar axis, in whichever sense gives the larger result, the least of the three principal strain coefficients is −6.8 pC/N."]}, "run_times": {"this_property": ["r²SCAN+rVV10 finite-difference Γ-point phonons with their ground state (6 atoms, 243 k-points): 58 s on 16 vCPUs (AMD EPYC).", "r²SCAN DFPT permittivity and Born charges with their ground state (6 atoms, 243 k-points, further k-points of its own for the field's response): 52 s on 16 vCPUs (AMD EPYC).", "r²SCAN+rVV10 single point with Berry-phase polarisation, 7 runs (6 atoms, 11×11×11 k-mesh): 43 to 63 s each on 16 vCPUs (AMD EPYC), summing to 6.3 min.", "Together these used 2.2 vCPU-hours."]}}